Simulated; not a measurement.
{"series": "The ions of MCp(CNMe), in the gas", "what_changes": "the central atom, M", "about": "These values are gathered from the members' own records, and the series may have further members that aren't given here. A pair of members is compared in the methods that have both. The methods disagree on it if two put it in opposite orders, each by more than any stated margin, and it's otherwise too close to tell if one is within that margin. Signs are counted likewise. A percentage is null where the mean size is within the margin. Agreement between methods doesn't show that they're right.", "quantities": [{"quantity": "the vertical ionisation energy, in eV", "methods_and_checks": ["Single points in PySCF, in a triple-zeta basis with diffuse functions (quadruple zeta for CCSD(T)), on ωB97X-D3(BJ) structures, with a shared spin–orbit shift and, unless the value is vertical, zero-point energy. A member may never have been made. The check that follows covers only the members that are marked as within it. On 24 measured vertical ionisation energies of transition metals' compounds (d⁰ and d¹⁰ halides and oxides, metallocenes and two carbonyls), ωB97M-V is off by a mean of 0.22 eV (2.3%), which passes the limit of 5% that was set beforehand, as do its trends."], "members": [{"member": "CoCp(CNMe)", "note": "It's within the check.", "ωB97M-V": 6.19, "PBE0-D3(BJ)": 6.17, "r²SCAN-D4": 6.39, "B2GP-PLYP-D3(BJ)": 6.71}, {"member": "RhCp(CNMe)", "note": "The singlet of RhCp(CNMe) lies too close to its triplet to be sure of its spin.", "ωB97M-V": 6.07, "PBE0-D3(BJ)": 6.11, "r²SCAN-D4": 6.16, "B2GP-PLYP-D3(BJ)": 6.03}, {"member": "IrCp(CNMe)", "note": "The methods disagree on the spin of IrCp(CNMe): the singlet is lower in B2GP-PLYP-D3(BJ), by up to 0.11 eV. The relaxed IrCp(CNMe) is taken as the triplet in every method.", "ωB97M-V": 6.15, "PBE0-D3(BJ)": 6.19, "r²SCAN-D4": 6.29, "B2GP-PLYP-D3(BJ)": 6.15}, {"member": "CuCp(CNMe)", "ωB97M-V": 7.11, "PBE0-D3(BJ)": 7.05, "r²SCAN-D4": 7.04, "B2GP-PLYP-D3(BJ)": 7.19}], "agreement": {"margin": 0.05, "all methods": {"on_each_member's_sign": {"agree": 4, "disagree": 0}, "on_each_pair's_order": {"agree": 5, "disagree": 0, "too_close_to_tell": 1}}, "PBE0-D3(BJ) against ωB97M-V": {"on_each_member's_sign": {"agree": 4, "disagree": 0}, "on_each_pair's_order": {"agree": 5, "disagree": 0, "too_close_to_tell": 1}, "mean_difference": 0.0, "mean_absolute_difference_as_percent_of_the_mean_size": 0.6, "mean_absolute_difference_in_changes_between_members_as_percent_of_their_mean_size": 11.4}, "r²SCAN-D4 against ωB97M-V": {"on_each_member's_sign": {"agree": 4, "disagree": 0}, "on_each_pair's_order": {"agree": 5, "disagree": 0, "too_close_to_tell": 1}, "mean_difference": 0.09, "mean_absolute_difference_as_percent_of_the_mean_size": 2.0, "mean_absolute_difference_in_changes_between_members_as_percent_of_their_mean_size": 27.2}, "B2GP-PLYP-D3(BJ) against ωB97M-V": {"on_each_member's_sign": {"agree": 4, "disagree": 0}, "on_each_pair's_order": {"agree": 5, "disagree": 0, "too_close_to_tell": 1}, "mean_difference": 0.14, "mean_absolute_difference_as_percent_of_the_mean_size": 2.5, "mean_absolute_difference_in_changes_between_members_as_percent_of_their_mean_size": 55.7}}}, {"quantity": "the adiabatic ionisation energy, in eV", "methods_and_checks": ["Single points in PySCF, in a triple-zeta basis with diffuse functions (quadruple zeta for CCSD(T)), on ωB97X-D3(BJ) structures, with a shared spin–orbit shift and, unless the value is vertical, zero-point energy. A member may never have been made. Each ion has the lowest form that any start reached. Other isomers weren't searched for, and may lie lower. The check that follows covers only the members that are marked as within it. On 23 measured adiabatic ionisation energies of transition metals' compounds (small oxides, carbonyls, Cp compounds and three monofluorides), ωB97M-V is off by a mean of 0.22 eV (2.9%), which passes the limit of 5% that was set beforehand, as do its trends."], "members": [{"member": "CoCp(CNMe)", "ωB97M-V": 6.03, "PBE0-D3(BJ)": 6.08, "r²SCAN-D4": 6.39, "B2GP-PLYP-D3(BJ)": 6.59}, {"member": "RhCp(CNMe)", "note": "The singlet of RhCp(CNMe) lies too close to its triplet to be sure of its spin.", "ωB97M-V": 5.79, "PBE0-D3(BJ)": 5.85, "r²SCAN-D4": 5.94, "B2GP-PLYP-D3(BJ)": 5.73}, {"member": "IrCp(CNMe)", "note": "The methods disagree on the spin of IrCp(CNMe): the singlet is lower in B2GP-PLYP-D3(BJ), by up to 0.11 eV. The relaxed IrCp(CNMe) is taken as the triplet in every method.", "ωB97M-V": 5.96, "PBE0-D3(BJ)": 6.02, "r²SCAN-D4": 6.16, "B2GP-PLYP-D3(BJ)": 5.97}, {"member": "CuCp(CNMe)", "ωB97M-V": 6.92, "PBE0-D3(BJ)": 6.93, "r²SCAN-D4": 6.97, "B2GP-PLYP-D3(BJ)": 7.1}], "agreement": {"margin": 0.05, "all methods": {"on_each_member's_sign": {"agree": 4, "disagree": 0}, "on_each_pair's_order": {"agree": 6, "disagree": 0}}, "PBE0-D3(BJ) against ωB97M-V": {"on_each_member's_sign": {"agree": 4, "disagree": 0}, "on_each_pair's_order": {"agree": 6, "disagree": 0}, "mean_difference": 0.045, "mean_absolute_difference_as_percent_of_the_mean_size": 0.7, "mean_absolute_difference_in_changes_between_members_as_percent_of_their_mean_size": 4.6}, "r²SCAN-D4 against ωB97M-V": {"on_each_member's_sign": {"agree": 4, "disagree": 0}, "on_each_pair's_order": {"agree": 6, "disagree": 0}, "mean_difference": 0.19, "mean_absolute_difference_as_percent_of_the_mean_size": 3.1, "mean_absolute_difference_in_changes_between_members_as_percent_of_their_mean_size": 28.3}, "B2GP-PLYP-D3(BJ) against ωB97M-V": {"on_each_member's_sign": {"agree": 4, "disagree": 0}, "on_each_pair's_order": {"agree": 6, "disagree": 0}, "mean_difference": 0.172, "mean_absolute_difference_as_percent_of_the_mean_size": 3.3, "mean_absolute_difference_in_changes_between_members_as_percent_of_their_mean_size": 58.7}}}, {"quantity": "the adiabatic electron affinity, in eV", "methods_and_checks": ["Single points in PySCF, in a triple-zeta basis with diffuse functions (quadruple zeta for CCSD(T)), on ωB97X-D3(BJ) structures, with a shared spin–orbit shift and, unless the value is vertical, zero-point energy. A member may never have been made. Each ion has the lowest form that any start reached. Other isomers weren't searched for, and may lie lower. The check that follows covers only the members that are marked as within it. On 36 measured adiabatic electron affinities of transition metals' compounds (mostly oxides and carbonyls, with only two halides), ωB97M-V is off by a mean of 0.20 eV (9.8%), which passes the limit of 12% that was set beforehand, as do its trends."], "members": [{"member": "CoCp(CNMe)", "note": "In ωB97M-V, CoCp(CNMe)⁻ is a mixture of spins (⟨S²⟩ is 1.29, against 0.75 for a pure doublet), and no energy is corrected for that.", "ωB97M-V": 0.45, "PBE0-D3(BJ)": 0.46, "r²SCAN-D4": 0.71, "B2GP-PLYP-D3(BJ)": 0.28}, {"member": "RhCp(CNMe)", "note": "The singlet of RhCp(CNMe) lies too close to its triplet to be sure of its spin. In the reference determinant of B2GP-PLYP-D3(BJ), RhCp(CNMe)⁻ is a mixture of spins (⟨S²⟩ is 0.94, against 0.75 for a pure doublet), which makes B2GP-PLYP-D3(BJ) less sure.", "ωB97M-V": 1.07, "PBE0-D3(BJ)": 1.13, "r²SCAN-D4": 1.31, "B2GP-PLYP-D3(BJ)": 1.28}, {"member": "IrCp(CNMe)", "note": "The methods disagree on the spin of IrCp(CNMe): the singlet is lower in B2GP-PLYP-D3(BJ), by up to 0.11 eV. The relaxed IrCp(CNMe) is taken as the triplet in every method.", "ωB97M-V": 1.28, "PBE0-D3(BJ)": 1.34, "r²SCAN-D4": 1.46, "B2GP-PLYP-D3(BJ)": 1.58}, {"member": "CuCp(CNMe)", "note": "In ωB97M-V the anion lies above the neutral and a free electron, so it's at best metastable.", "ωB97M-V": -0.06, "PBE0-D3(BJ)": 0.06, "r²SCAN-D4": 0.05, "B2GP-PLYP-D3(BJ)": -0.18}], "agreement": {"margin": 0.05, "all methods": {"on_each_member's_sign": {"agree": 3, "disagree": 1}, "on_each_pair's_order": {"agree": 6, "disagree": 0}}, "PBE0-D3(BJ) against ωB97M-V": {"on_each_member's_sign": {"agree": 3, "disagree": 1}, "on_each_pair's_order": {"agree": 6, "disagree": 0}, "mean_difference": 0.0625, "mean_absolute_difference_as_percent_of_the_mean_size": 8.7, "mean_absolute_difference_in_changes_between_members_as_percent_of_their_mean_size": 7.1}, "r²SCAN-D4 against ωB97M-V": {"on_each_member's_sign": {"agree": 3, "disagree": 0, "too_close_to_tell": 1}, "on_each_pair's_order": {"agree": 6, "disagree": 0}, "mean_difference": 0.197, "mean_absolute_difference_as_percent_of_the_mean_size": 27.6, "mean_absolute_difference_in_changes_between_members_as_percent_of_their_mean_size": 11.0}, "B2GP-PLYP-D3(BJ) against ωB97M-V": {"on_each_member's_sign": {"agree": 4, "disagree": 0}, "on_each_pair's_order": {"agree": 6, "disagree": 0}, "mean_difference": 0.055, "mean_absolute_difference_as_percent_of_the_mean_size": 28.0, "mean_absolute_difference_in_changes_between_members_as_percent_of_their_mean_size": 37.5}}}, {"quantity": "the peak of the total cross section for ionisation by electrons, in Å²", "methods_and_checks": ["The binary-encounter-Bethe (BEB) model, on PySCF's Hartree–Fock orbitals with its threshold moved to DFT's ionisation energy, or on G₀W₀'s levels from ωB97X-D3(BJ). Both have core potentials beyond Ne. On 1 measured peak cross section of a transition metal's compound, BEB on Hartree–Fock's levels is off by 0.30 Å² (2.0%), but that is too few to judge."], "members": [{"member": "CoCp(CNMe)", "BEB on Hartree–Fock's levels": 20.6, "BEB on G₀W₀'s levels": 24.2}, {"member": "RhCp(CNMe)", "note": "The singlet of RhCp(CNMe) lies too close to its triplet to be sure of its spin.", "BEB on Hartree–Fock's levels": 23.4, "BEB on G₀W₀'s levels": 28.1}, {"member": "IrCp(CNMe)", "note": "The methods disagree on the spin of IrCp(CNMe): the singlet is lower in B2GP-PLYP-D3(BJ), by up to 0.11 eV. The relaxed IrCp(CNMe) is taken as the triplet in every method.", "BEB on Hartree–Fock's levels": 23.9, "BEB on G₀W₀'s levels": 28.7}, {"member": "CuCp(CNMe)", "BEB on Hartree–Fock's levels": 19.5, "BEB on G₀W₀'s levels": 23.2}], "agreement": {"BEB on G₀W₀'s levels against BEB on Hartree–Fock's levels": {"on_each_member's_sign": {"agree": 4, "disagree": 0}, "on_each_pair's_order": {"agree": 6, "disagree": 0}, "mean_difference": 4.2, "mean_absolute_difference_as_percent_of_the_mean_size": 19.2, "mean_absolute_difference_in_changes_between_members_as_percent_of_their_mean_size": 28.8}}}, {"quantity": "the mean static electronic polarisability, in Å³", "methods_and_checks": ["ωB97M-V without its VV10 term, in PySCF, with all electrons in x2c-TZVPPall and diffuse functions. The polarisability is the electronic part alone, from the dipole in small static fields. The check that follows covers only the members that are marked as within it. On 16 measured polarisabilities (of hydrides, halides, three metallocenes and OsO4), ωB97M-V is off by a mean of 0.31 Å³ (3.6%), which passes the limit of 6% that was set beforehand, as do its trends."], "members": [{"member": "CoCp(CNMe)", "ωB97M-V": 18.1}, {"member": "RhCp(CNMe)", "note": "The singlet of RhCp(CNMe) lies too close to its triplet to be sure of its spin.", "ωB97M-V": 19.8}, {"member": "IrCp(CNMe)", "note": "The methods disagree on the spin of IrCp(CNMe): the singlet is lower in B2GP-PLYP-D3(BJ), by up to 0.11 eV. The relaxed IrCp(CNMe) is taken as the triplet in every method.", "ωB97M-V": 20.2}, {"member": "CuCp(CNMe)", "ωB97M-V": 17.4}]}]}